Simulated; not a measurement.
{"formula": "KH2PO4", "space_group": "P2_1", "property": "refractive index and optical absorption", "method": {"name": "r²SCAN by independent particles, moved to HSE06's gap, without excitons, local fields, phonons or spin–orbit coupling", "program": "dft", "known_error": "In our tests on 54 crystals with direct gaps over 1.2 eV, it missed the refractive index measured below the gap by 3% on average, while Abbe numbers were about a quarter too high, and absorption near the edge was often only half the measured."}, "notes": ["The onsets share the error of HSE06's gap. In our tests on 19 crystals other than halides to which it gave over 6 eV, HSE06 missed the measured gap, mostly an edge of absorption, by 0.65 eV on average, and was usually too narrow.", "The remaining notes are on the crystal's structure and ground state.", "The gap in r²SCAN is typically 20 to 30% too narrow, by our tests."], "values": {"refractive_index_at_long_wavelengths": 1.51, "electronic_permittivity": 2.27, "refractive_index_at_589_nm": 1.52, "refractive_index_at_589_nm_by_polarisation": {"at 18° from a": 1.5, "along b": 1.52, "at 16° from c": 1.53}, "birefringence_at_long_wavelengths": 0.034, "birefringence_at_589_nm": 0.035, "abbe_number": 87, "onset_of_direct_absorption_at_1_per_μm_eV": 8.17, "onset_above_band_gap_eV": 0.89, "onset_of_direct_absorption_at_10_per_μm_eV": 9.1, "direct_absorption_at_589_nm_per_μm": 0, "efficiency_of_an_ideal_solar_cell_0.5_μm_thick_by_direct_absorption_percent": 0.0}, "measured": ["Measured on KH2PO4 (I-42d): electronic permittivity 2.28 (single crystal, at 500 nm, in the basal plane, square of index near 500 nm, not long-wavelength limit).", "Measured on KH2PO4 (I-42d): electronic permittivity 2.16 (single crystal, at 500 nm, along c, square of index near 500 nm, not long-wavelength limit).", "Measured on KH2PO4 (I-42d): refractive index 1.51 (at 546.1 nm).", "Measured on KH2PO4 (tetragonal, I-42d): refractive index 1.512 (at 546 nm, in the basal plane, 298 K).", "Measured on KH2PO4 (phase not stated): refractive index 1.5095 (at 589 nm, tetragonal).", "Measured on KH2PO4 (I-42d): refractive index 1.49 (single crystal, at 1060 nm, in the basal plane, 293 K).", "Measured on KH2PO4 (tetragonal, I-42d): refractive index 1.51 (298 K).", "Measured on KH2PO4 (I-42d): refractive index 1.51 (at 579 nm, in the basal plane, 293 K).", "Measured on KH2PO4 (I-42d): size of the birefringence 0.0339 (at 1064 nm).", "Measured on KH2PO4 (I-42d): size of the birefringence 0.034 (single crystal, at 1064 nm).", "Measured on KH2PO4 (I-42d): size of the birefringence 0.04."], "structure": {"cell": {"a": 7.102, "b": 14.664, "c": 7.46, "beta": 92.23}, "sites": [["K", "2a", 0.0731, 0, 0.3589], ["K", "2a", 0.2028, 0.4692, 0.1242], ["K", "2a", 0.3408, 0.2729, 0.7829], ["K", "2a", 0.3715, 0.7629, 0.729], ["H", "2a", 0.0244, 0.8125, 0.4563], ["H", "2a", 0.0248, 0.6704, 0.9377], ["H", "2a", 0.071, 0.0968, 0.7656], ["H", "2a", 0.2362, 0.862, 0.0639], ["H", "2a", 0.3, 0.6091, 0.4382], ["H", "2a", 0.3282, 0.1555, 0.3939], ["H", "2a", 0.4227, 0.0887, 0.0855], ["H", "2a", 0.4445, 0.9414, 0.5824], ["P", "2a", 0.1248, 0.2511, 0.2728], ["P", "2a", 0.177, 0.7413, 0.2366], ["P", "2a", 0.2908, 0.0049, 0.8732], ["P", "2a", 0.4109, 0.5078, 0.6388], ["O", "2a", 0.0084, 0.6712, 0.8026], ["O", "2a", 0.0034, 0.3228, 0.3585], ["O", "2a", 0.0383, 0.8125, 0.316], ["O", "2a", 0.0656, 0.6642, 0.145], ["O", "2a", 0.1552, 0.0468, 0.721], ["O", "2a", 0.1799, 0.9601, 0.0183], ["O", "2a", 0.2383, 0.2032, 0.4355], ["O", "2a", 0.2528, 0.2842, 0.1327], ["O", "2a", 0.2767, 0.5437, 0.4787], ["O", "2a", 0.279, 0.7959, 0.0858], ["O", "2a", 0.297, 0.464, 0.7788], ["O", "2a", 0.3203, 0.708, 0.3762], ["O", "2a", 0.3996, 0.0912, 0.9516], ["O", "2a", 0.4241, 0.9423, 0.7805], ["O", "2a", 0.4612, 0.9326, 0.4478], ["O", "2a", 0.4646, 0.0873, 0.2957]], "relaxed_in": "r²SCAN", "starting_structure": "a measured one, of the deuterated compound, from the Crystallography Open Database"}, "ground_state": {"method": "r²SCAN", "program": "dft", "energy_above_hull_meV_per_atom": 0, "magnetic_order": "none"}, "notes_on_the_results": {"notes": ["Every transition is moved up by 1.14 eV, which makes the least direct gap 7.28 eV, as in HSE06. That is also its band gap.", "The transition across r²SCAN's least direct gap, at Γ, is weak: its Kane energy 2|p|²/m is 0.01 eV, as a mean over polarisations. The first transition at that point whose mean Kane energy is 1 eV or more lies 1.42 eV higher.", "Direct absorption that is under 1 per μm, but can still matter in a thick piece, begins at the least direct gap of 7.28 eV.", "Some polarisation reaches 1 per μm at 8.05 eV, and at 8.34 eV all of them do, a spread of 0.29 eV. The first polarisation lies at 33° from a and the last at 44° from a, 77° apart.", "Up to 14 eV, the mean ε₂, smoothed by 0.1 eV, has peaks of 2.2 at 11.3 eV and 2.2 at 12.1 eV."]}, "run_times": {"this_property": ["HSE06 single point with band energies (64 atoms, 8 k-points, bands at 4 k-points): 38 s on 32 vCPUs (Intel Xeon).", "r²SCAN single point with independent-particle optics (64 atoms, 24 k-points, 12-point k-mesh for the optics, 345 bands, k·p interpolation between the k-points): 2.5 min on 16 vCPUs (Intel Xeon).", "r²SCAN single point with independent-particle optics (64 atoms, 24 k-points, 1 k-point for the optics, 122 empty bands): 60 s on 16 vCPUs (Intel Xeon).", "Together these used 76 vCPU-minutes."]}}